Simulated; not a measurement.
{"formula": "Cr2GeC", "space_group": "P6_3/mmc", "property": "a first look at the mean thermal expansion and, from orthorhombic up, each axis's", "method": {"name": "quasi-harmonic phonons in a learned potential, starting from the crystal as relaxed in r²SCAN", "program": "the learned potential PET-OMat", "settings": {"potential": "PET-OMat"}, "run_in": "PET-OMat", "by_quantity": ["bulk modulus: PET-OMat, Reuss's bound at 300 K, on a structure that the potential relaxed and DFT didn't", "Grüneisen parameter: PET-OMat, quasi-harmonic to first order, on a structure that the potential relaxed and DFT didn't, at 300 K", "heat capacity: PET-OMat, quasi-harmonic to first order, at constant pressure, on a structure that the potential relaxed and DFT didn't, at 300 K", "linear thermal expansion: PET-OMat, quasi-harmonic to first order, on a structure that the potential relaxed and DFT didn't, at 300 K; a mean over directions", "mean linear thermal expansion: PET-OMat, quasi-harmonic to first order, on a structure that the potential relaxed and DFT didn't; a mean over directions"], "in_general": "The potential, not DFT, relaxes the crystal, whose phonons are calculated with it pulled and pushed. Grüneisen's relation gives the expansion, at the volume of 0 K. A potential's phonons can change erratically with strain. Which axis expands most is often wrong. The potential gives the forces and stresses. Our own scripts relax the crystal and take its compliance and force constants by finite differences, phonopy interpolates those, and the scripts sum over the modes.", "caveats": ["This first-order formula was chosen here over the full quasi-harmonic one because it matched measured expansions better, and this crystal may have been among those compared."]}, "values": {"mean_linear_thermal_expansion_at_300_K_by_a_learned_potential_in_10⁻⁶/K": 10.4, "mean_linear_thermal_expansion_from_300_to_1000_K_by_a_learned_potential_in_10⁻⁶/K": 11.6, "mean_Grüneisen_parameter_at_300_K_by_a_learned_potential": 1.77, "thermal_pressure_coefficient_at_300_K_by_a_learned_potential_in_MPa/K": 5.3, "Reuss_bulk_modulus_at_300_K_by_a_learned_potential_in_GPa": "162.3 (and 179.4 at 0 K without vibrations)", "heat_capacity_at_constant_pressure_at_300_K_by_a_learned_potential_in_J/(K·mol_of_atoms)": 20.6, "thermal_expansion_along_a_at_300_K_by_a_learned_potential_in_10⁻⁶/K": 7.0, "thermal_expansion_along_b_at_300_K_by_a_learned_potential_in_10⁻⁶/K": 7.0, "thermal_expansion_along_c_at_300_K_by_a_learned_potential_in_10⁻⁶/K": 17.2}, "structure": {"cell": {"a": 3.024, "c": 12.039}, "sites": [["Cr", "4f", "1/3", "2/3", 0.585], ["Ge", "2c", "1/3", "2/3", 0.25], ["C", "2a", 0, 0, 0]], "relaxed_in": "r²SCAN", "starting_structure": "a calculated one from the Materials Project"}, "notes_on_the_results": {"notes": ["Thermal expansion, quasi-harmonic to first order, in the learned potential PET-OMat, which learned PBE. The potential itself relaxed the crystal, to 11.20 Å³ per atom, and every value here is for that structure, which DFT didn't relax. The phonons are on a dense mesh, with the crystal pulled and pushed a little. The axes are those of its cell in P6_3/mmc, with a = 2.95 and c = 11.89 Å. The values along them are very unsure: the length of our pulls alone can part two equivalent directions by 10 × 10⁻⁶/K, as it did when hcp Zr was treated as orthorhombic. It leaves out electrons, spins, defects, melting and other changes of phase, and any anharmonicity beyond the modes' shift with strain. PET-OMat takes no spins as input, and learned mostly from parallel ones.", "At 300 K the mean linear coefficient is 10.4 × 10⁻⁶/K: 7.0 across c and 17.2 along c. The mean coefficient is 5.4 at 100 K, 8.9 at 200 K, 11.1 at 400 K, 11.5 at 500 K, 11.9 at 700 K and 12.1 at 1000 K, and averages 11.6 from 300 to 1000 K. The modes and the stiffness are kept as at 0 K, so a real crystal's coefficient usually rises further when hot.", "At 300 K the coefficient is the mean Grüneisen parameter, 1.77, times the heat capacity, 2.98 J/(K cm³), over three times the bulk modulus, 170.1 GPa by Reuss's bound, all at the volume that zero-point motion gives at 0 K. The first two multiply to the thermal pressure coefficient, by which the pressure rises at fixed volume: 5.30 MPa/K.", "The lowest third of the modes, at 144 cm⁻¹ on average and with 55% of their kinetic energy on Ge, have a Grüneisen parameter of 1.87, and add 4.3 × 10⁻⁶/K to the mean coefficient. For the middle third (233 cm⁻¹, 79% on Cr) those are 1.91 and 4.1, and for the highest (549 cm⁻¹, 70% on C) 1.40 and 1.9.", "If the cell were held, the thermal pressure would grow by 4.74 across c and 6.44 along c, in MPa/K. The compliances that turn that into strain, at the volume of 0 K, are S₁₁ + S₁₂ = 3.39, S₁₃ = −1.41 and S₃₃ = 4.75 per TPa.", "Zero-point motion changes the static crystal's volume by +0.72%, and warming to 300 K by a further +0.58%. That takes the bulk modulus from the static crystal's 179.4 GPa to 162.3. The heat capacity at 300 K is 20.3 J/(K·mol of atoms) at constant volume, and 20.6 at constant pressure."], "on_the_method": {"caveats": ["The phonons are on a dense mesh, with the crystal pulled and pushed a little. The axes are those of its cell in P6_3/mmc, with a = 2.95 and c = 11.89 Å. The values along them are very unsure: the length of our pulls alone can part two equivalent directions by 10 × 10⁻⁶/K, as it did when hcp Zr was treated as orthorhombic. It leaves out electrons, spins, defects, melting and other changes of phase, and any anharmonicity beyond the modes' shift with strain."]}}, "run_times": {"this_calculation": ["The learned potential PET-OMat, relaxation (8 atoms): 9 s on 4 vCPUs (Intel Xeon).", "The learned potential PET-OMat, relaxation, and quasi-harmonic phonons in supercells (8-atom unit cell): 98 s on 4 vCPUs (Intel Xeon).", "Together these used 7.1 vCPU-minutes."]}}